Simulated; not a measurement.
{"fragment": "AlH2Cl", "formula": "AlH2Cl", "face": "Ni₂Al₃(10-11)", "about": "Part of a network of reactions for the thermal atomic layer deposition of Ni2Al3 on itself. The slab was cut from the crystal at rev-vdW-DF2's lattice (a = 4.023, c = 4.895 Å), and is 8.5 Å thick, with its lowest 56% of atoms held and Al outermost. In rev-vdW-DF2 it had the lowest surface energy of 27 endings of 9 low-index faces that aren't polar, each in its smallest cell, at chemical potentials midway between those of the film's equilibria with its two neighbouring solids. In rev-vdW-DF2's tests of this slab with Cl, CO and an adatom, a finer k-mesh than the energies' moved an energy of adsorption by up to 0.01 eV (0.9%), a wider cell (where the site was the same) by 0.01 eV (0.9%), and more held layers by 0.04 eV (2.9%), where the percentages are of those energies' mean size.", "method": "Plane-wave PAW DFT. rev-vdW-DF2 made the structures and vibrations, from starts that learned potentials proposed, and r²SCAN+rVV10, optB88-vdW and RPBE are single points on those structures. optB88-vdW is close kin to rev-vdW-DF2, so their agreement shows little, and RPBE has no dispersion, so it binds large fragments too weakly. A star marks what is adsorbed. Each fragment is alone in its cell on a clean face, where a film that grows is crowded and rough. Energies are electronic, with no zero-point energy unless they say so. The slab is Al60Ni30, with its lowest 50 atoms held, in a cell of 1.21 nm² by 25 Å, with a dipole correction. Its k-mesh is 2×2 shifted for structures and 3×3 for energies, which are extrapolated from a Gaussian smearing of 0.2 eV. Each energy had a search for lower electronic states. rev-vdW-DF2's also tested for a magnet, and the other methods have spin only where it found one. Free molecules and solids were relaxed in rev-vdW-DF2 too, in cells and meshes of their own, and each method has one cutoff for them and the slab. Atoms count as bonded within 1.22 times the sum of their covalent radii plus 0.1 Å, and hollows of different stacking aren't told apart. Wavenumbers are with the slab held still, so by the reduced mass the stretch of a bond to one of its atoms is too low, by up to about half where that atom is much the lighter.", "search": "The learned potential PET-MAD relaxed 40 starts, which were made by docking it at random sites. It then tried 16 changes to the lowest. Another learned potential relaxed 96 more starts. DFT relaxed 5 of the proposed structures.", "known_errors": ["Against 9 binding energies of H, O and small molecules on Ru, Rh and Ir, derived from measurements, the mean absolute error was 0.33 eV (29% of the mean size) in rev-vdW-DF2, 0.49 (43%) in r²SCAN+rVV10, 0.33 (29%) in optB88-vdW and 0.29 (25%) in RPBE. In rev-vdW-DF2, all of them were too strong. RPBE's error is mostly that of NH₃ and two alkanes, which it binds too weakly or not at all. In rev-vdW-DF2, 7 differences between them of over 0.2 eV (0.61 on average) were 25% off, and 100% had the right sign. So rev-vdW-DF2 missed our pass mark (0.2 eV and 25%, with differences under 50% off and 85% right in sign). Trends between faces are barely tested. No measured case had a halogen, a precursor or a large ligand, or was on Mo or a compound.", "In all 26 whole reactions that were checked against tabulated enthalpies (of metal halides, carbonyls and RuO₄), all four methods put the way from the gaseous precursor to the film too far uphill, by a mean 1.6 to 1.9 eV a molecule (47% to 57% of the mean size). Their spread doesn't show this error, and how it's shared among the steps is unknown.", "A random 75 early fragments were searched again, about three times as hard and from another seed. In rev-vdW-DF2 that found a state over 0.1 eV lower (3% of a mean formation energy) in 6 of them, by at most 0.8 eV. The larger ones among them had had about 50 to 65 starts on PET-MAD, where later ones have 112."], "first_starts_that_became_something_else_on_PET-MAD": {"AlHCl* + H*": 6, "AlH2* + Cl*": 3}, "adsorption_energy_eV": {"reaction": "AlH2Cl(g) → AlH2Cl*", "rev-vdW-DF2": -2.32, "r²SCAN+rVV10": -2.48, "optB88-vdW": -2.36, "RPBE": -1.81, "range": "0.67 eV, 30% of their mean size (0.16 eV without RPBE)", "signs": "agree"}, "formation_energy_eV": {"reaction": "Al(solid) + HCl(g) + 0.5 H2(g) → AlH2Cl*", "rev-vdW-DF2": -2.5, "r²SCAN+rVV10": -2.58, "optB88-vdW": -2.75, "RPBE": -2.01, "range": "0.74 eV, 30% of their mean size (0.25 eV without RPBE)", "signs": "agree"}, "desorption": {"about": "Whole, by detailed balance with an ideal gas, assuming that every collision sticks with no barrier, on 15 sites a nm². It may react sooner. The adsorbate's atoms vibrate harmonically on a rigid slab, with imaginary modes and those under 50 cm⁻¹ raised to that, which understates the entropy of what is loosely bound.", "°C": [200, 300, 400], "rev-vdW-DF2_zero_point_change_on_adsorbing_eV": 0.04, "free_energy_of_adsorption_at_10_Pa_eV": {"rev-vdW-DF2": [-1.04, -0.79, -0.53], "r²SCAN+rVV10": [-1.2, -0.95, -0.7], "optB88-vdW": [-1.08, -0.83, -0.58], "RPBE": [-0.53, -0.27, -0.02]}, "log10_rate_constant_per_s": {"rev-vdW-DF2": [-7.1, -3.0, -0.1], "r²SCAN+rVV10": [-8.8, -4.4, -1.3], "optB88-vdW": [-7.5, -3.3, -0.4], "RPBE": [-1.6, 1.6, 3.8], "range": [7.2, 6.0, 5.1], "range_without_RPBE": [1.7, 1.4, 1.2]}}, "in_rev-vdW-DF2": {"bonded": "Al to 2 Al; Cl to 1 Al; H to 1 Al", "bonds_to_the_slab_Å": {"Al1–Al(s)": [2.53, 3.01], "Cl2–Al(s)": [2.39], "H4–Al(s)": [1.75]}, "own_bonds_Å": {"Al1–Cl2": 2.36, "Al1–H3": 1.59, "Al1–H4": 1.8}, "bader_charge_e": -1.23, "bader_charges_e": {"Al1": 1.17, "Cl2": -0.89, "H3": -0.69, "H4": -0.82}, "work_function_eV": {"clean": 3.87, "with_it": 4.31}, "largest_move_of_a_slab_atom_Å": 0.35, "wavenumbers_cm-1": "72 91 145 173 254 285 439 492 560 1029 1375 1851", "poses_and_their_eV_above_it_on_the_structures_mesh": [["Al to 2 Al; Cl to 1 Al; H to 1 Al", 0.0], ["Al to 4 Al; H to 1 Al (×2)", 0.06], ["Al to 2 Al; Cl to 1 Al; H to 1 Al", 0.19], ["Al to 4 Al; H to 1 Al (×2)", 0.22], ["Al to 4 Al; Cl to 1 Al; H to 1 Al", 0.29]], "structure_Å": "Al1 0.00 0.00 2.39; Cl2 -2.35 -0.08 2.51; H3 0.47 0.09 3.91; H4 0.56 -1.64 1.90; Al(s) 0.68 -1.94 0.19; Al(s) 0.18 1.01 0.08; Al(s) -2.70 -0.01 0.15"}, "run_times": ["a search for a fragment's poses with the learned potential PET-MAD (94 atoms): 140 s on 16 vCPUs (AMD EPYC).", "relaxations with a learned potential, and not DFT (94 atoms): 10 s on one shared H100.", "rev-vdW-DF2 relaxation of a slab, 6 runs (90 to 94 atoms): 31 to 246 s each on 16 vCPUs (AMD EPYC, Intel Xeon).", "rev-vdW-DF2 single point on a slab, with a search for lower electronic states, 4 runs (90 to 94 atoms): 43 to 650 s each on 16 vCPUs (Intel Xeon).", "r²SCAN+rVV10 single point on a slab, with a search for lower electronic states, 2 runs (90 to 94 atoms): 122 to 135 s each on 16 vCPUs (AMD EPYC).", "optB88-vdW single point on a slab, with a search for lower electronic states, 2 runs (90 to 94 atoms): 32 to 68 s each on 16 vCPUs (AMD EPYC, Intel Xeon).", "RPBE single point on a slab, with a search for lower electronic states, 2 runs (90 to 94 atoms): 37 to 42 s each on 16 vCPUs (AMD EPYC).", "rev-vdW-DF2 force constants of an adsorbate by finite differences in the DFT code (94 atoms): 774 s on 16 vCPUs (Intel Xeon)."]}